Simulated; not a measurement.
{"material": "amorphous Si₀.₉Dy₀.₁O₁.₉₅ on monolayer WS₂", "family": "amorphous insulators on monolayer channels", "design": {"channel": "WS2", "host": "Si", "guest": "Dy", "share": 0.1, "nitrogen": 0}, "what": "one periodic stack of amorphous Si₀.₉Dy₀.₁O₁.₉₅ and monolayer WS₂, with two interfaces", "formula": "Dy4W12H8O86S24Si38", "method": "A stack is periodic, with one perfect trigonal prismatic sheet of 12 formula units between the two faces of a film of the insulator. The film was melted and quenched alone by the learned potential PET-MAD, with every mass set to 25 u, and four hydrogens on each face, which extra anions balance (two H₂O in an oxide). Restraints kept it within 21 Å, the anions apart, and each hydrogen on an anion near its face. That potential, with D3's dispersion, laid the sheet on the film and set the stack's height. Then r²SCAN+rVV10 relaxed its atoms for up to about eight steps at Γ, and r²SCAN at one other k-point lined up the sheet and the film's middle by the potentials at their atoms. The insulator's edges are medians over 6 cells of the glass alone, which PET-MAD quenched and r²SCAN relaxed. They are from PBE0 with 1/ε∞ of exact exchange, in one snapshot of PET-MAD's zero-point and 300 K vibrations. The sheet is cut from the 2H crystal, as r²SCAN+rVV10 relaxes that. Its edges are the free sheet's in HSE06, each moved as spin–orbit coupling moves r²SCAN's. The code is our DFT code, but for the crystal, the spin–orbit shifts and the glass's ε∞, which are VASP's.", "check_against_measurements": {"summary": "This method failed its check, against 20 barriers for holes by photoemission on MoS₂ and WS₂ of one or more layers. A change of insulator was 1.31 eV off (root mean square), where 0.5 was allowed and predicting no change gives 1.28. The values were 1.0 eV off, and the worst, one each of TiO₂ and ZnO, 2.5 eV. Three changes of channel on silica were 0.95 eV off, against 0.57. Six conduction edges by internal photoemission were from 0.4 eV too low to 1.4 eV too high. These figures are from before hydrogen was tethered to the anions in the melt. The channel's gap, which the barrier for electrons subtracts, is unchecked, as are the density, the permittivity and the bonds.", "properties": {}}, "known_limit": "Where our DFT code holds a lanthanide's 4f shell in the core, it uses pslibrary's PAW files with an added f projector. That projector was set by agreement with VASP, so a repeat in VASP isn't wholly independent.", "caveats": ["The barriers rest on the dipoles of the film's faces, which the potential and the assumed amount of hydrogen set, and the standard errors leave that out. The potential feels no long-range field, and nothing keeps a film unpolarised. So a stack's barriers are for the film's middle, between faces whose own can differ by 2 eV. An insulator that is grown on a sheet may meet it quite differently, and its screening of the sheet's gap isn't included.", "A stack has a gap if r²SCAN gives it over 0.3 eV at its one k-point. The others are averaged in, and the mean is unsound if they are the majority.", "The learned potential treated Dy as Y. DFT has Dy with its 4f shell in the core, so the edges leave out any 4f levels.", "By our own rule, a cell is partly crystallised if its cations' strongest Bragg peak is over half a perfect crystal's. Glassy ones have 0.15 to 0.4 of it, and some lie between.", "The hybrid's gaps of these glasses can miss those of real films by about 2 eV either way. Silica's is 9.9 eV against a measured 8.9 (Afanas'ev and Stesmans, 2000).", "The quick quench leaves defects in some films, such as molecules of water, or silicon with under four anions."], "against_photoemission": "This very pair wasn't compared. In the check's SiO₂ on monolayer WS₂, the barrier for holes is 0.97 eV above one group's measured value. In the check's SiO₂ on multilayer WS₂, the insulator's conduction edge over the channel's valence edge is 0.59 eV above one group's measured value, and the barrier for holes is 0.85 eV above one group's measured value. This design may miss by another amount.", "this_stack": {"electron_barrier_ev": 1.317, "hole_barrier_ev": 5.46, "r2scan_gap_at_one_k_point_ev": 2.389}, "mean_of_all_stacks": {"electron_barrier_ev": 2.61, "hole_barrier_ev": 4.168, "percent_with_a_gap": 100.0}, "partly_crystallised": false, "strongest_bragg_peak_of_the_cations": 0.19, "closest_pair_across_without_hydrogen": {"atoms": "S–O", "angstrom": 2.97}, "hydrogens_on_no_anion": 0, "oxygens_with_two_or_more_hydrogens": 0, "silicons_with_under_four_anions": 0, "quench_ps": 14.4, "structure_from_learned_potential": {"lattice_angstrom": [[10.97, 0.0, 0.0], [-5.485, 9.5, 0.0], [0.0, 0.0, 27.12]], "sites_fractional": [["W", 0.1621, 0.6604, 0.0686], ["S", 0.8301, 0.3286, 0.0115], ["S", 0.8288, 0.3257, 0.1264], ["W", 0.3295, 0.9943, 0.0682], ["S", 0.9957, 0.6605, 0.0114], ["S", 0.9968, 0.6621, 0.1268], ["W", 0.1631, 0.1611, 0.0685], ["S", 0.8294, 0.826, 0.0107], ["S", 0.8289, 0.8285, 0.1262], ["W", 0.3299, 0.4943, 0.0685], ["S", 0.997, 0.1616, 0.0107], ["S", 0.9951, 0.1599, 0.1256], ["W", 0.4954, 0.8262, 0.0676], ["S", 0.1629, 0.4946, 0.011], ["S", 0.1634, 0.494, 0.1262], ["W", 0.4969, 0.328, 0.0688], ["S", 0.1627, 0.9944, 0.0108], ["S", 0.164, 0.9953, 0.1261], ["W", 0.6631, 0.6605, 0.069], ["S", 0.3305, 0.328, 0.0112], ["S", 0.3294, 0.3278, 0.1262], ["W", 0.8297, 0.9936, 0.0677], ["S", 0.4967, 0.6596, 0.0108], ["S", 0.4961, 0.6615, 0.1261], ["W", 0.6622, 0.161, 0.068], ["S", 0.3285, 0.827, 0.0103], ["S", 0.3298, 0.8269, 0.125], ["W", 0.8298, 0.4944, 0.0696], ["S", 0.4959, 0.1613, 0.0104], ["S", 0.4963, 0.161, 0.1255], ["W", 0.9961, 0.8276, 0.0688], ["S", 0.6647, 0.494, 0.0121], ["S", 0.6622, 0.4948, 0.1272], ["W", 0.9965, 0.3277, 0.0686], ["S", 0.6628, 0.9942, 0.01], ["S", 0.6618, 0.9931, 0.1241], ["O", 0.46, 0.3056, 0.7991], ["Si", 0.8213, 0.7136, 0.4098], ["Si", 0.0569, 0.5665, 0.4546], ["O", 0.1071, 0.8762, 0.5173], ["O", 0.2206, 0.7189, 0.286], ["Si", 0.5581, 0.7051, 0.4582], ["O", 0.8069, 0.7597, 0.7645], ["O", 0.8443, 0.1509, 0.6398], ["O", 0.979, 0.5214, 0.3247], ["O", 0.1563, 0.7393, 0.4489], ["Si", 0.296, 0.2836, 0.441], ["O", 0.777, 0.3306, 0.8013], ["O", 0.7107, 0.3386, 0.3475], ["O", 0.9246, 0.48, 0.4186], ["O", 0.0208, 0.7707, 0.7151], ["O", 0.1505, 0.2175, 0.4727], ["O", 0.5143, 0.5601, 0.7711], ["O", 0.6092, 0.1626, 0.6614], ["Si", 0.3892, 0.399, 0.7828], ["O", 0.9858, 0.0991, 0.3965], ["O", 0.6307, 0.3945, 0.6322], ["O", 0.6948, 0.5164, 0.7227], ["Si", 0.5882, 0.2907, 0.3044], ["O", 0.421, 0.986, 0.2173], ["Si", 0.9786, 0.9879, 0.3531], ["O", 0.6444, 0.7861, 0.5873], ["Si", 0.1282, 0.5932, 0.5586], ["O", 0.4999, 0.9009, 0.2965], ["O", 0.2237, 0.5716, 0.3623], ["Si", 0.9474, 0.8299, 0.5034], ["O", 0.1635, 0.5055, 0.4534], ["Si", 0.6269, 0.8886, 0.5491], ["Si", 0.8535, 0.4797, 0.3643], ["O", 0.8558, 0.3978, 0.6535], ["O", 0.0754, 0.9555, 0.7898], ["O", 0.0191, 0.4763, 0.7475], ["Dy", 0.093, 0.4382, 0.8641], ["O", 0.392, 0.2876, 0.8924], ["O", 0.5972, 0.5578, 0.9148], ["O", 0.7259, 0.0966, 0.8563], ["O", 0.2596, 0.3056, 0.3203], ["Si", 0.6798, 0.5994, 0.772], ["O", 0.3828, 0.448, 0.2419], ["O", 0.9789, 0.2791, 0.8104], ["O", 0.8452, 0.3053, 0.5539], ["O", 0.7862, 0.0437, 0.5525], ["Si", 0.9904, 0.1126, 0.4553], ["O", 0.425, 0.1906, 0.3224], ["O", 0.6185, 0.8471, 0.4926], ["Dy", 0.8161, 0.4778, 0.5725], ["O", 0.5056, 0.5803, 0.4983], ["O", 0.3222, 0.059, 0.8391], ["Si", 0.5189, 0.2223, 0.6334], ["O", 0.6004, 0.4249, 0.276], ["Si", 0.2225, 0.8361, 0.4982], ["O", 0.8791, 0.7013, 0.4646], ["O", 0.781, 0.7956, 0.8742], ["Si", 0.9043, 0.326, 0.7698], ["O", 0.1806, 0.4827, 0.5706], ["O", 0.3836, 0.2186, 0.6602], ["O", 0.5871, 0.2306, 0.8706], ["O", 0.2873, 0.1749, 0.4004], ["O", 0.6843, 0.0137, 0.2319], ["Si", 0.4968, 0.0553, 0.536], ["O", 0.3496, 0.3762, 0.5603], ["Si", 0.797, 0.1827, 0.5157], ["O", 0.7587, 0.6644, 0.64], ["O", 0.3003, 0.3297, 0.7328], ["Si", 0.1427, 0.5662, 0.3116], ["Si", 0.5481, 0.023, 0.2566], ["O", 0.8604, 0.3552, 0.894], ["O", 0.2526, 0.7415, 0.538], ["O", 0.6293, 0.4551, 0.5403], ["Si", 0.5425, 0.5374, 0.2671], ["Si", 0.4458, 0.2183, 0.8494], ["Si", 0.2793, 0.1783, 0.3408], ["O", 0.0485, 0.616, 0.6043], ["O", 0.1129, 0.6347, 0.8796], ["O", 0.7962, 0.5883, 0.3738], ["Dy", 0.6531, 0.8223, 0.2862], ["O", 0.4278, 0.6938, 0.4275], ["Si", 0.4837, 0.4332, 0.5207], ["Si", 0.1528, 0.0005, 0.8432], ["O", 0.8575, 0.7543, 0.554], ["Si", 0.9086, 0.0959, 0.5995], ["O", 0.1845, 0.3569, 0.9145], ["O", 0.092, 0.8702, 0.8812], ["Si", 0.3446, 0.3412, 0.6757], ["O", 0.8165, 0.2144, 0.7261], ["O", 0.8692, 0.621, 0.8981], ["O", 0.6953, 0.5482, 0.826], ["O", 0.0068, 0.5453, 0.5136], ["O", 0.9478, 0.8534, 0.3871], ["O", 0.6417, 0.668, 0.2317], ["Si", 0.2868, 0.5489, 0.4118], ["Si", 0.6411, 0.5209, 0.6674], ["Si", 0.9741, 0.7984, 0.7676], ["O", 0.9337, 0.9636, 0.486], ["O", 0.1214, 0.2309, 0.2332], ["Si", 0.7366, 0.2491, 0.8537], ["O", 0.6358, 0.1319, 0.5009], ["Si", 0.2048, 0.3525, 0.5841], ["O", 0.0561, 0.204, 0.574], ["O", 0.9002, 0.9505, 0.6173], ["O", 0.8582, 0.9544, 0.3152], ["Si", 0.2464, 0.2883, 0.879], ["O", 0.4822, 0.1543, 0.5781], ["O", 0.1329, 0.1274, 0.8644], ["Dy", 0.0204, 0.5933, 0.6868], ["Si", 0.732, 0.6298, 0.8791], ["O", 0.2209, 0.3395, 0.6435], ["Si", 0.7815, 0.2353, 0.6704], ["O", 0.9831, 0.693, 0.8085], ["O", 0.3255, 0.4262, 0.4137], ["O", 0.1483, 0.4479, 0.2773], ["O", 0.4234, 0.3149, 0.4778], ["O", 0.6174, 0.189, 0.269], ["O", 0.8927, 0.1805, 0.4718], ["O", 0.5172, 0.9362, 0.5662], ["O", 0.4844, 0.4965, 0.6673], ["O", 0.5357, 0.6128, 0.3174], ["Si", 0.7907, 0.7893, 0.6011], ["Si", 0.2306, 0.3612, 0.2683], ["O", 0.1317, 0.038, 0.3272], ["O", 0.286, 0.3914, 0.8278], ["Si", 0.0203, 0.7041, 0.8674], ["O", 0.3682, 0.9844, 0.4976], ["O", 0.6797, 0.7206, 0.4213], ["H", 0.7684, 0.0995, 0.2232], ["H", 0.1302, 0.1481, 0.2327], ["H", 0.3402, 0.8936, 0.2219], ["H", 0.3214, 0.7815, 0.2944], ["H", 0.8524, 0.4358, 0.9051], ["H", 0.5311, 0.4573, 0.9137], ["H", 0.7113, 0.8237, 0.8771], ["H", 0.8086, 0.1002, 0.8419]]}, "structure_after_r2scan": {"lattice_angstrom": [[10.97, 0.0, 0.0], [-5.485, 9.5, 0.0], [0.0, 0.0, 27.12]], "sites_fractional": [["W", 0.0566, 0.576, 0.0659], ["S", 0.7219, 0.2413, 0.0084], ["S", 0.7225, 0.2405, 0.1241], ["W", 0.2234, 0.9088, 0.0653], ["S", 0.8895, 0.5746, 0.0085], ["S", 0.8903, 0.5759, 0.1242], ["W", 0.0569, 0.0754, 0.0654], ["S", 0.7245, 0.743, 0.0081], ["S", 0.7236, 0.7428, 0.1235], ["W", 0.2241, 0.4091, 0.0649], ["S", 0.8899, 0.0755, 0.0076], ["S", 0.8901, 0.0754, 0.1235], ["W", 0.3899, 0.7414, 0.0654], ["S", 0.0553, 0.4094, 0.0076], ["S", 0.0574, 0.4087, 0.1231], ["W", 0.3901, 0.2421, 0.0652], ["S", 0.0564, 0.9085, 0.0076], ["S", 0.0573, 0.9091, 0.1235], ["W", 0.5572, 0.5759, 0.0657], ["S", 0.2233, 0.2412, 0.0074], ["S", 0.2244, 0.2429, 0.1229], ["W", 0.7233, 0.9089, 0.0656], ["S", 0.3913, 0.5758, 0.0074], ["S", 0.3898, 0.575, 0.1234], ["W", 0.5557, 0.0747, 0.0657], ["S", 0.2231, 0.7417, 0.0076], ["S", 0.224, 0.7426, 0.1235], ["W", 0.7233, 0.4083, 0.0665], ["S", 0.39, 0.0752, 0.0072], ["S", 0.3889, 0.0763, 0.1227], ["W", 0.8902, 0.7423, 0.0659], ["S", 0.5578, 0.4085, 0.0083], ["S", 0.5559, 0.4087, 0.1238], ["W", 0.8891, 0.2416, 0.0657], ["S", 0.5565, 0.9086, 0.0076], ["S", 0.5556, 0.9073, 0.1232], ["O", 0.4878, 0.3331, 0.7937], ["Si", 0.8556, 0.7333, 0.4115], ["Si", 0.0908, 0.5866, 0.4548], ["O", 0.1419, 0.8946, 0.5173], ["O", 0.2513, 0.7384, 0.2882], ["Si", 0.5944, 0.7269, 0.459], ["O", 0.8225, 0.783, 0.7585], ["O", 0.8889, 0.1807, 0.6451], ["O", 0.0109, 0.5401, 0.3259], ["O", 0.1908, 0.7597, 0.4486], ["Si", 0.3308, 0.303, 0.4417], ["O", 0.7997, 0.3645, 0.8034], ["O", 0.741, 0.3574, 0.3494], ["O", 0.9572, 0.4998, 0.4195], ["O", 0.0431, 0.7963, 0.713], ["O", 0.1862, 0.238, 0.4742], ["O", 0.5353, 0.5856, 0.7644], ["O", 0.657, 0.1917, 0.6668], ["Si", 0.4137, 0.4245, 0.7779], ["O", 0.0178, 0.1168, 0.3984], ["O", 0.6721, 0.4157, 0.633], ["O", 0.7177, 0.533, 0.7231], ["Si", 0.618, 0.3056, 0.3059], ["O", 0.4389, 0.0032, 0.2231], ["Si", 0.0093, 0.0025, 0.3558], ["O", 0.6801, 0.8051, 0.5884], ["Si", 0.1629, 0.6126, 0.5579], ["O", 0.5303, 0.9163, 0.2989], ["O", 0.2556, 0.5921, 0.3644], ["Si", 0.9817, 0.8493, 0.5047], ["O", 0.1975, 0.5254, 0.4547], ["Si", 0.6624, 0.908, 0.5506], ["Si", 0.8849, 0.4983, 0.3651], ["O", 0.9011, 0.4293, 0.657], ["O", 0.0786, 0.9843, 0.7855], ["O", 0.0504, 0.5206, 0.7513], ["Dy", 0.0773, 0.4626, 0.8943], ["O", 0.4051, 0.3097, 0.8858], ["O", 0.6073, 0.5778, 0.9128], ["O", 0.7627, 0.1401, 0.862], ["O", 0.2878, 0.3213, 0.3228], ["Si", 0.6987, 0.6238, 0.769], ["O", 0.4089, 0.4547, 0.2434], ["O", 0.0151, 0.3483, 0.8255], ["O", 0.8798, 0.327, 0.5562], ["O", 0.8182, 0.0655, 0.5565], ["Si", 0.0255, 0.1324, 0.4572], ["O", 0.4551, 0.2064, 0.3245], ["O", 0.6564, 0.8685, 0.4939], ["Dy", 0.854, 0.5012, 0.5749], ["O", 0.5446, 0.6015, 0.4985], ["O", 0.3238, 0.0839, 0.8306], ["Si", 0.5635, 0.2438, 0.6364], ["O", 0.6294, 0.4401, 0.2782], ["Si", 0.2582, 0.8562, 0.498], ["O", 0.9075, 0.7176, 0.4671], ["O", 0.7736, 0.8193, 0.8673], ["Si", 0.9435, 0.3765, 0.7782], ["O", 0.2148, 0.5017, 0.5697], ["O", 0.425, 0.2389, 0.6609], ["O", 0.5856, 0.2297, 0.8637], ["O", 0.3169, 0.1909, 0.4018], ["O", 0.6994, 0.0204, 0.2291], ["Si", 0.5327, 0.0732, 0.5381], ["O", 0.3816, 0.3941, 0.5577], ["Si", 0.8328, 0.2038, 0.5183], ["O", 0.7945, 0.6848, 0.6408], ["O", 0.3263, 0.3506, 0.7282], ["Si", 0.175, 0.5851, 0.3131], ["Si", 0.5724, 0.0359, 0.2581], ["O", 0.8399, 0.3889, 0.9008], ["O", 0.2886, 0.7592, 0.5365], ["O", 0.6638, 0.4739, 0.542], ["Si", 0.5677, 0.5493, 0.2688], ["Si", 0.4544, 0.2374, 0.8431], ["Si", 0.3086, 0.1936, 0.3419], ["O", 0.0868, 0.6392, 0.6036], ["O", 0.1227, 0.6693, 0.8815], ["O", 0.8303, 0.6093, 0.3748], ["Dy", 0.6797, 0.8355, 0.2868], ["O", 0.4614, 0.714, 0.4294], ["Si", 0.5206, 0.453, 0.5205], ["Si", 0.1577, 0.0329, 0.8385], ["O", 0.8971, 0.7782, 0.5564], ["Si", 0.943, 0.1199, 0.6031], ["O", 0.2246, 0.3995, 0.9121], ["O", 0.0986, 0.9056, 0.8779], ["Si", 0.3789, 0.3587, 0.6727], ["O", 0.8712, 0.2574, 0.7333], ["O", 0.8798, 0.6568, 0.8961], ["O", 0.7115, 0.579, 0.8241], ["O", 0.0399, 0.5657, 0.5137], ["O", 0.9878, 0.8738, 0.3916], ["O", 0.6665, 0.6801, 0.2337], ["Si", 0.3212, 0.5688, 0.413], ["Si", 0.6745, 0.5403, 0.6669], ["Si", 0.9895, 0.8249, 0.7642], ["O", 0.9687, 0.9839, 0.4882], ["O", 0.1403, 0.2436, 0.2377], ["Si", 0.7481, 0.2789, 0.855], ["O", 0.6714, 0.1497, 0.503], ["Si", 0.2368, 0.3693, 0.5816], ["O", 0.0847, 0.2227, 0.573], ["O", 0.9329, 0.9732, 0.6203], ["O", 0.8816, 0.9584, 0.3202], ["Si", 0.2659, 0.3241, 0.872], ["O", 0.5251, 0.1717, 0.5818], ["O", 0.143, 0.1632, 0.8593], ["Dy", 0.0683, 0.6299, 0.6877], ["Si", 0.7396, 0.6597, 0.8768], ["O", 0.2535, 0.3512, 0.6401], ["Si", 0.8308, 0.2694, 0.677], ["O", 0.9979, 0.7245, 0.807], ["O", 0.3598, 0.4462, 0.415], ["O", 0.1809, 0.4662, 0.2798], ["O", 0.4617, 0.3358, 0.4771], ["O", 0.648, 0.2022, 0.2719], ["O", 0.9286, 0.2003, 0.4748], ["O", 0.5488, 0.9505, 0.5675], ["O", 0.5173, 0.514, 0.6623], ["O", 0.5581, 0.6254, 0.3187], ["Si", 0.8276, 0.8119, 0.603], ["Si", 0.2575, 0.3744, 0.2702], ["O", 0.1607, 0.0533, 0.3289], ["O", 0.3112, 0.4183, 0.8209], ["Si", 0.032, 0.7388, 0.8661], ["O", 0.4034, 0.0057, 0.4997], ["O", 0.7149, 0.7434, 0.4213], ["H", 0.7815, 0.1038, 0.2173], ["H", 0.1647, 0.1764, 0.2254], ["H", 0.3604, 0.9084, 0.2243], ["H", 0.3528, 0.8005, 0.296], ["H", 0.8362, 0.4771, 0.903], ["H", 0.5428, 0.4776, 0.909], ["H", 0.7532, 0.8689, 0.8922], ["H", 0.8499, 0.1516, 0.849]]}, "definitions": "The barrier for holes is the channel's valence edge less the insulator's, and that for electrons is the insulator's conduction edge less the channel's. By our own rule, the glass's valence edge passes over one filled level for every 20 anions, which in oxides usually puts it 0.2 to 0.7 eV under the highest, and with nitrogen can put it further. Its conduction edge passes over up to as many empty levels that are spread over fewer than ten atoms.", "run_times": ["r²SCAN and HSE06 on the channel in our DFT code, 2 runs (3 to 12 atoms): 22 to 28 s each on 16 vCPUs (AMD EPYC, Intel Xeon).", "melt, quench and vibrations of the glass with PET-MAD, 6 runs (115 atoms): 2,038 to 2,723 s each on 4 vCPUs (AMD EPYC).", "r²SCAN relaxation of the glass in our DFT code, 6 runs (115 atoms): 139 to 423 s each on 16 vCPUs (AMD EPYC, Intel Xeon).", "levels of the glass in our DFT code, once with HSE06 and twice with dielectric-dependent PBE0, 6 runs (115 atoms): 228 to 382 s each on 16 vCPUs (AMD EPYC, Intel Xeon).", "melt and quench of the film with PET-MAD, 16 runs (136 atoms): 993 to 2,637 s each on 4 vCPUs (AMD EPYC, Intel Xeon).", "relaxation of the sheet on the film with PET-MAD and D3, 16 runs (172 atoms): 380 to 764 s each on 4 vCPUs (AMD EPYC, Intel Xeon).", "r²SCAN+rVV10 relaxation of the stack in our DFT code, 16 runs (172 atoms): 60 to 128 s each on 16 vCPUs (AMD EPYC, Intel Xeon)."]}